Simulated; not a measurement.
{"formula": "Cd3ZnTe4", "space_group": "P-43m", "property": "point defect", "of": {"defect": "Cd on Zn's site"}, "method": {"name": "HSE06 supercell at one k-point, with the atoms relaxed from where r²SCAN+rVV10 left them after a search in PBEsol, and corrected for its size, with r²SCAN+rVV10's changes of energy in a larger supercell of 96 atoms", "program": "VASP 6.6.1, with our DFT code for the band gap and the permittivities, and pydefect 0.10.1 for the correction", "known_error": "This sort of defect wasn't checked systematically, but donors' levels deeper than 0.1 eV were 0.3 eV from measured ones on average, and anion vacancies' 0.5 eV; those tests had no larger supercell and no relaxation in the hybrid."}, "notes": ["Charges from +2 to −2 were calculated, in a supercell of 48 atoms whose images lie 11.1 Å apart. There, at one mean-value k-point, away from Γ, VASP relaxed 15 defect structures with PBEsol, and then, with r²SCAN+rVV10, the best at each charge that the defect held. A relaxation stops, often at its first step in the second functional, once it is predicted to gain under 4 meV more in the first or 8 meV in the second, and that gain is counted. One that runs out of steps may have up to 50 meV left. The size correction (after Kumagai and Oba) uses a static permittivity of 10.5.", "An electron that might trap itself beside it wasn't sought. Only the nearest neighbours are listed, so longer bonds may be left out.", "The remaining notes are on the crystal's structure and ground state.", "The gap in r²SCAN+rVV10 is typically 20 to 30% too narrow, by our tests.", "With spin–orbit coupling a gap in r²SCAN+rVV10 is usually too narrow, so it needn't be nearer the real one than the gap without."], "structure": {"cell": {"a": 6.406}, "sites": [["Cd", "3c", 0, 0.5, 0.5], ["Zn", "1a", 0, 0, 0], ["Te", "4e", 0.2393, 0.2393, 0.2393]], "relaxed_in": "r²SCAN+rVV10", "starting_structure": "an ordered model of a disordered alloy, made by putting other elements into a structure from the Materials Project or the Crystallography Open Database and relaxing it with the learned potential PET-OMat"}, "values": {"host_band_gap_eV": 1.71, "stable_charges": [0], "transition_levels": []}, "ground_state": {"method": "r²SCAN+rVV10", "program": "our DFT code", "energy_above_hull_meV_per_atom": 8, "magnetic_order": "none"}, "notes_on_the_results": {"notes": ["VASP then relaxed the perfect cell and two of the defect's structures in HSE06, on the same lattice but without dispersion forces. The perfect cell's atoms moved by up to 0.01 Å, which gained 0.01 eV, and the defect's structures were given the same moves beforehand. The valence-band top is the perfect cell's highest level, moved by r²SCAN's step from its k-point to the true top, and the gap of 1.7 eV is HSE06's by our DFT code. These values leave out spin–orbit coupling, which narrows the ground state's gap by 0.26 eV.", "With r²SCAN+rVV10, VASP also relaxed the states that are stable or nearly so in a larger supercell, of 96 atoms whose images lie 15.7 Å apart, and corrected them likewise. That changed their energies by 0.00 eV at 0. HSE06 wasn't run in that cell, and its energies at those charges are given the same changes.", "The defect is neutral at every Fermi level, with no level found in the gap. No positive state was found to be stable in the gap. No negative state was found to be stable in the gap.", "Counting from the valence-band top, the study from r²SCAN+rVV10's energies, in the same gap, has no level in the gap.", "At a charge of 0, it has 4 Te at 2.82 Å, where Zn had 4 Te at 2.66 Å.", "The defect's own relaxation in HSE06 gained 0.03 eV at +2 and 0.00 eV at 0."]}, "run_times": {"this_property": ["Our DFT code, r²SCAN single point, 2 runs (8 atoms): 6 s (32 k-points) and 8 s (128 k-points) on 4 vCPUs (AMD EPYC).", "Our DFT code, r²SCAN single point with band energies, 3 runs (8 atoms): from 8 s (32 k-points, bands at 19 k-points) to 10 s (5×5×5 k-mesh, bands at 4 k-points) on 4 vCPUs (AMD EPYC), summing to 26 s.", "Our DFT code, HSE06 single point with band energies (8 atoms, 54 k-points, bands at 1 k-point): 37 s on 16 vCPUs (AMD EPYC).", "Our DFT code, r²SCAN DFPT Γ-point phonons, permittivity and Born charges with their ground state (8 atoms, 5×5×5 k-mesh, 7×7×7 k-mesh for the density and further k-points of its own for the field's response): 77 s on 16 vCPUs (AMD EPYC).", "pydefect, finite-size charge corrections, 14 runs: 2 to 3 s each on 4 vCPUs (AMD EPYC), summing to 29 s.", "Its runs, timed or not, include those on the perfect crystal, and the semilocal search for the defect's structures."]}}